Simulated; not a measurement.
{"material": "P2₁/m TaSe₃(10-1) on P-62m TaN(11-20)", "family": "joints between two conductors", "design": {"substrate": "TaN", "film": "TaSe3", "fit": 1}, "method": "One abrupt interface between two stoichiometric slabs in vacuum, at 0 K, with the film strained to the substrate. Indices are on the axes of each space group's standard setting. Each crystal was relaxed beforehand in r²SCAN+rVV10 in VASP. The learned potential PET-MAD ranked its faces and endings, and with D3 chose the arrangement, and but for magnetic metals and some other magnets set the film's thinning and inner displacements and each slab's far face, which DFT holds as they are. r²SCAN+rVV10 in our DFT code (PAW, 480 eV, dipole correction) relaxed up to 6 Å on each side of the interface, and the same atoms of each slab alone, for up to three pairs of endings. The values are those of the pair with the highest work of separation less the cost of its two cuts, which is the potential's less what the bare slabs gain in DFT. That pair's bare substrate is then looked up in a table, made once beforehand, of the slabs that this library's calculations relaxed for the same cut of that face. The lowest in the same cell and on the same k-mesh is taken, unless one on another mesh, or in a smaller cell that tiles this one, is clearly lower. Any with more paired anions is passed over. The table's slab is run as it stands, in this cell and on this k-mesh, and here it's 0.43 J/m² lower than the search's own. So the work of separation, the substrate's bare levels and the contact potential are that slab's. The bare film is the search's own, and may not be its lowest. The film is then joined to that slab again, as it is wherever under 0.5 J/m² of work is left. On that build the new cell ends 0.45 J/m² below the first, so it's reported, and its positions from the learned potential are that placing's. The single points of both bare slabs are then that build's too.", "check_against_measurements": {"summary": "The works were compared with published values for 30 pairs. The 6 pairs of solid elements, whose values rest on estimated surface energies, were 0.27 J/m² off (root mean square), but the 24 of a metal on a carbide, nitride or boride, mostly measured as liquid drops and then raised by 28% (the median by which the solid metals' calculated surface energies exceed their liquids' measured surface tensions), were 1.3 J/m² too high on average, and their differences hardly beat predicting none (1.15 against 1.26 J/m²). The work functions of 41 faces, nearly all of elements, were 0.31 eV off, and 0.11 eV too low on average. Works between other compounds, and the distance, are unchecked. About a fifth of the library was added after this comparison: most of its magnets, ordered alloys and semimetals, every crystal of over 24 atoms, and those with Pr, Nd or a noble gas.", "properties": {"work of separation": {"bar": "missed, with an error in a change of 1.18 J/m², against a bar of 0.45 and 1.44 for predicting no change", "least_change_taken_as_resolved": "1.45 J/m²"}, "contact potential": {"bar": "missed, with an error in a change of 0.41 eV, against a bar of 0.30 and 0.82 for predicting no change", "least_change_taken_as_resolved": "0.45 eV"}}}, "warnings": ["Nothing tests how far the two crystals would react in time, or whether this interface could be grown. Other faces, endings or oxygen contents can give very different values."], "caution": "Some of these results are doubtful; see the notes after them.", "substrate": {"formula": "TaN", "space_group": "P-62m", "lattice_lengths_A": [5.193, 5.193, 2.905], "face": "(11-20)", "cells_in_the_ending": 1, "outer_planes_before_relaxing": "N₂, N at 0.5 Å, Ta₃ at 1.0 Å, N₂ at 2.6 Å", "on_the_relaxed_bare_face": "each element's outermost atom lies at a depth of 0.0 Å for N and 0.6 Å for Ta", "bare_work_function_eV": 5.12}, "film": {"formula": "TaSe3", "space_group": "P2_1/m", "lattice_lengths_A": [9.876, 3.516, 10.539], "face": "(10-1)", "cells_in_the_ending": 1, "outer_planes_before_relaxing": "Se, Se at 0.4 Å, Se at 1.1 Å, Ta at 1.7 Å", "on_the_relaxed_bare_face": "each element's outermost atom lies at a depth of 0.0 Å for Se and 1.6 Å for Ta", "note": "The lattice lengths are the unstrained crystal's, and the bare levels the strained film's.", "bare_work_function_eV": 5.23}, "fit": "3 cells of TaSe₃(10-1) on 5 of TaN(11-20), with [010] along [1-10-2], in 130.6 Å² and 246 atoms; the film is strained by +3.9% and −2.4% in the plane and −0.3% along its normal", "values": {"work_of_separation_J_per_m2": 0.33, "shortest_distance_across_A": 3.08, "contact_potential_eV": 0.1}, "standard_errors": {}, "definitions": {"work_of_separation_J_per_m2": "The energy to part the interface into two relaxed slabs, with the film still strained.", "shortest_distance_across_A": "The shortest distance between an atom of the substrate and one of the film.", "contact_potential_eV": "The film's work function less the substrate's, on the bare faces that join."}, "search": ["the learned potential PET-MAD, with D3's dispersion, relaxed 32 placings, and has a work of separation of 0.33 J/m² for the first joined cell, against its own bare slabs", "TaN ends, before relaxing and in one cell of its face, in N₂, N at 0.5 Å, Ta₃ at 1.0 Å, N₂ at 2.6 Å", "TaSe₃ ends, before relaxing and in one cell of its face, in Se, Se at 0.4 Å, Se at 1.1 Å, Ta at 1.7 Å"], "other_endings": [], "bonding": "shortest distance across 3.08 Å (Se–N, the film's atom first); contacts within 1.17 times their covalent radii and 0.7 Å of both atoms' shortest: Se–Ta 1.5 per nm² at 3.20–3.36 Å", "structure": {"cell_A": [[-5.81, 8.994, 0.0], [-8.715, -8.994, 0.0], [0.0, 0.0, 43.2]], "symbols": "Ta Ta Ta N N N Ta Ta Ta N N N Ta Ta Ta N N N Ta Ta Ta N N N Ta Ta Ta N N N Ta Ta Ta N N N Ta Ta Ta N N N Ta Ta Ta N N N Ta Ta Ta N N N Ta Ta Ta N N N Ta Ta Ta N N N Ta Ta Ta N N N Ta Ta Ta N N N Ta Ta Ta N N N Ta Ta Ta N N N Ta Ta Ta N N N Ta Ta Ta N N N Ta Ta Ta N N N Ta Ta Ta N N N Ta Ta Ta N N N Ta Ta Ta N N N Ta Ta Ta N N N Ta Ta Ta N N N Ta Ta Ta N N N Ta Ta Ta N N N Se Se Se Ta Se Se Ta Se Se Ta Se Se Ta Se Se Se Se Se Se Ta Se Se Ta Se Se Ta Se Se Ta Se Se Se Se Se Se Ta Se Se Ta Se Se Ta Se Se Ta Se Se Se Se Se Se Ta Se Se Ta Se Se Ta Se Se Ta Se Se Se Se Se Se Ta Se Se Ta Se Se Ta Se Se Ta Se Se Se Se Se Se Ta Se Se Ta Se Se Ta Se Se Ta Se Se Se", "substrate_atoms": 150, "positions_from_the_learned_potential_A": [[-11.62, 0.01, 7.2], [-4.36, -2.97, 7.54], [-10.17, 3.0, 7.55], [-5.81, -4.48, 7.45], [-5.81, -1.59, 8.39], [-11.62, 1.61, 8.39], [-5.81, -4.5, 9.83], [-10.16, 1.49, 9.99], [-4.36, -1.49, 9.99], [-11.62, 0.0, 10.55], [-11.62, 2.79, 10.94], [-5.81, -2.78, 10.93], [-11.62, -0.0, 12.55], [-4.36, -3.0, 12.55], [-10.17, 3.0, 12.55], [-5.81, -4.5, 13.11], [-5.81, -1.77, 13.57], [-11.62, 1.77, 13.57], [-5.81, -4.5, 15.14], [-10.17, 1.51, 15.16], [-4.36, -1.51, 15.16], [-11.62, -0.0, 15.96], [-11.62, 2.75, 16.12], [-5.81, -2.75, 16.12], [-13.07, -0.0, 17.76], [-4.36, -2.96, 17.72], [-10.17, 2.96, 17.72], [-5.81, -4.5, 18.25], [-5.81, -1.49, 18.37], [-11.62, 1.49, 18.37], [-8.71, 0.01, 7.2], [-7.26, 6.02, 7.54], [-7.26, 3.0, 7.55], [-8.71, 4.51, 7.45], [-2.91, -1.59, 8.39], [-8.71, 1.61, 8.39], [-8.72, 4.5, 9.83], [-7.26, 1.49, 9.99], [-1.45, -1.49, 9.99], [-8.71, 0.0, 10.55], [-8.71, 2.79, 10.94], [-2.9, -2.78, 10.93], [-8.71, 0.0, 12.55], [-7.26, 6.0, 12.55], [-7.26, 3.0, 12.55], [-8.71, 4.5, 13.11], [-2.9, -1.77, 13.57], [-8.71, 1.77, 13.57], [-8.71, 4.5, 15.14], [-7.26, 1.51, 15.16], [-7.26, 7.48, 15.16], [-8.71, -0.0, 15.96], [-8.71, 2.75, 16.12], [-2.9, -2.75, 16.12], [-10.17, -0.0, 17.76], [-7.26, 6.04, 17.72], [-7.26, 2.96, 17.72], [-8.72, 4.5, 18.25], [-2.91, -1.49, 18.37], [-8.71, 1.49, 18.37], [-5.81, 0.01, 7.2], [-4.36, 6.02, 7.54], [-4.36, 3.0, 7.55], [-5.81, 4.51, 7.45], [-5.81, 7.41, 8.39], [-5.81, 1.61, 8.39], [-5.81, 4.5, 9.83], [-4.36, 1.49, 9.99], [-13.07, -1.49, 9.99], [-5.81, 0.0, 10.55], [-5.81, 2.79, 10.94], [-5.81, 6.21, 10.93], [-5.81, -0.0, 12.55], [-4.36, 6.0, 12.55], [-4.36, 3.0, 12.55], [-5.81, 4.5, 13.11], [-5.81, 7.23, 13.57], [-5.81, 1.77, 13.57], [-5.81, 4.5, 15.14], [-4.36, 1.51, 15.16], [-13.07, -1.51, 15.16], [-5.81, -0.0, 15.96], [-5.81, 2.75, 16.12], [-5.81, 6.24, 16.12], [-7.26, -0.0, 17.76], [-4.36, 6.04, 17.72], [-4.36, 2.96, 17.72], [-5.81, 4.5, 18.25], [-5.81, 7.51, 18.37], [-5.81, 1.49, 18.37], [-2.9, 0.01, 7.2], [-10.17, -2.97, 7.54], [-10.17, -6.0, 7.55], [-11.62, -4.48, 7.45], [-11.62, -1.59, 8.39], [-2.9, 1.61, 8.39], [-11.62, -4.5, 9.83], [-1.45, 1.49, 9.99], [-10.17, -1.49, 9.99], [-2.9, 0.0, 10.55], [-2.9, 2.79, 10.94], [-11.62, -2.78, 10.93], [-2.9, -0.0, 12.55], [-10.17, -3.0, 12.55], [-10.17, -6.0, 12.55], [-2.9, 4.5, 13.11], [-11.62, -1.77, 13.57], [-2.9, 1.77, 13.57], [-2.9, 4.5, 15.14], [-1.45, 1.51, 15.16], [-10.17, -1.51, 15.16], [-2.9, -0.0, 15.96], [-2.9, 2.75, 16.12], [-11.62, -2.75, 16.12], [-4.36, -0.0, 17.76], [-10.17, -2.96, 17.72], [-10.17, -6.04, 17.72], [-2.91, 4.5, 18.25], [-11.62, -1.49, 18.37], [-2.9, 1.49, 18.37], [-8.71, -8.98, 7.2], [-7.26, -2.97, 7.54], [-7.26, -6.0, 7.55], [-8.71, -4.48, 7.45], [-8.72, -1.59, 8.39], [-8.71, -7.39, 8.39], [-8.72, -4.5, 9.83], [-13.07, 1.49, 9.99], [-7.26, -1.49, 9.99], [-8.71, -8.99, 10.55], [-8.71, -6.21, 10.94], [-8.71, -2.78, 10.93], [0.0, 0.0, 12.55], [-7.26, -3.0, 12.55], [-7.26, -6.0, 12.55], [-8.71, -4.5, 13.11], [-8.71, -1.77, 13.57], [-8.71, -7.23, 13.57], [-8.71, -4.5, 15.14], [-7.26, -7.48, 15.16], [-7.26, -1.51, 15.16], [-5.81, 8.99, 15.96], [-8.71, -6.25, 16.12], [-8.71, -2.75, 16.12], [-1.45, -0.0, 17.76], [-7.26, -2.96, 17.72], [-7.26, -6.04, 17.72], [-8.72, -4.5, 18.25], [-8.72, -1.49, 18.37], [-8.71, -7.51, 18.37], [-6.86, 0.44, 36.0], [-9.02, -0.83, 35.56], [-11.3, -2.05, 34.84], [-6.71, -1.53, 34.32], [-6.29, 2.81, 33.9], [-4.91, 5.61, 33.83], [-11.08, -3.96, 33.09], [-8.64, -2.6, 32.7], [-7.28, 0.23, 32.4], [-6.76, 4.58, 32.0], [-4.21, 4.01, 31.25], [-11.54, -2.18, 31.2], [-9.21, -0.84, 30.78], [-6.55, 2.66, 30.26], [-6.9, -1.57, 29.54], [-9.05, -2.77, 29.09], [-12.66, -2.87, 27.86], [-6.11, 4.92, 27.41], [-8.39, 3.7, 26.7], [-3.8, 4.19, 26.17], [-10.18, -3.47, 25.78], [-8.78, -0.65, 25.71], [-6.24, -1.23, 24.95], [-5.73, 3.13, 24.54], [-4.38, 5.94, 24.26], [-10.65, -1.69, 23.88], [-8.12, -2.27, 23.14], [-6.72, 0.53, 23.04], [-6.3, 4.88, 22.61], [-10.43, -3.6, 22.12], [-3.99, 4.19, 21.4], [-6.18, 2.88, 20.98], [-8.79, 3.44, 36.0], [-10.95, 2.17, 35.56], [-13.23, 0.95, 34.84], [-8.65, 1.47, 34.32], [-8.23, 5.81, 33.9], [-1.03, -0.38, 33.83], [-13.01, -0.96, 33.09], [-10.57, 0.4, 32.7], [-9.21, 3.22, 32.4], [-2.89, -1.41, 32.0], [-6.15, 7.0, 31.25], [-13.48, 0.82, 31.2], [-11.14, 2.16, 30.78], [-8.49, 5.66, 30.26], [-8.84, 1.43, 29.54], [-10.99, 0.23, 29.09], [-8.79, -8.87, 27.86], [-2.24, -1.07, 27.41], [-4.52, -2.29, 26.7], [-5.74, 7.19, 26.17], [-12.12, -0.47, 25.78], [-10.72, 2.35, 25.71], [-8.18, 1.77, 24.95], [-7.67, 6.13, 24.54], [-0.5, -0.05, 24.26], [-12.59, 1.31, 23.88], [-10.05, 0.73, 23.14], [-8.66, 3.53, 23.04], [-2.42, -1.12, 22.61], [-12.37, -0.6, 22.12], [-5.92, 7.19, 21.4], [-8.12, 5.88, 20.98], [-4.92, -2.56, 36.0], [-7.08, -3.83, 35.56], [-9.36, -5.04, 34.84], [-4.77, -4.53, 34.32], [-4.36, -0.19, 33.9], [-2.97, 2.61, 33.83], [-9.14, -6.96, 33.09], [-6.7, -5.59, 32.7], [-5.34, -2.77, 32.4], [-4.82, 1.58, 32.0], [-2.28, 1.01, 31.25], [-9.61, -5.17, 31.2], [-7.27, -3.84, 30.78], [-4.61, -0.34, 30.26], [-4.96, -4.57, 29.54], [-7.12, -5.77, 29.09], [-10.72, -5.87, 27.86], [-4.17, 1.93, 27.41], [-6.45, 0.7, 26.7], [-1.87, 1.19, 26.17], [-8.24, -6.47, 25.78], [-6.85, -3.65, 25.71], [-4.3, -4.22, 24.95], [-3.79, 0.13, 24.54], [-2.44, 2.94, 24.26], [-8.72, -4.68, 23.88], [-6.18, -5.26, 23.14], [-4.78, -2.47, 23.04], [-4.36, 1.88, 22.61], [-8.5, -6.6, 22.12], [-2.05, 1.19, 21.4], [-4.24, -0.11, 20.98]], "relaxed_positions_A": [[-11.62, 0.01, 7.2], [-4.36, -2.97, 7.54], [-10.17, 3.0, 7.55], [-5.81, -4.48, 7.45], [-5.81, -1.59, 8.39], [-11.62, 1.61, 8.39], [-5.81, -4.5, 9.83], [-10.16, 1.49, 9.99], [-4.36, -1.49, 9.99], [-11.62, 0.0, 10.55], [-11.62, 2.79, 10.94], [-5.81, -2.78, 10.93], [-11.62, 0.0, 12.55], [-4.36, -3.0, 12.55], [-10.17, 3.0, 12.55], [-5.81, -4.5, 13.11], [-5.81, -1.77, 13.57], [-11.62, 1.77, 13.57], [-5.81, -4.5, 15.15], [-10.17, 1.51, 15.16], [-4.36, -1.51, 15.16], [-11.62, 0.0, 15.98], [-11.62, 2.75, 16.13], [-5.81, -2.75, 16.12], [-13.07, 0.0, 17.77], [-4.37, -2.96, 17.72], [-10.17, 2.96, 17.72], [-5.81, -4.5, 18.25], [-5.82, -1.5, 18.37], [-11.62, 1.49, 18.38], [-8.71, 0.01, 7.2], [-7.26, 6.02, 7.54], [-7.26, 3.0, 7.55], [-8.71, 4.51, 7.45], [-2.91, -1.59, 8.39], [-8.71, 1.61, 8.39], [-8.72, 4.5, 9.83], [-7.26, 1.49, 9.99], [-1.45, -1.49, 9.99], [-8.71, 0.0, 10.55], [-8.71, 2.79, 10.94], [-2.9, -2.78, 10.93], [-8.71, 0.0, 12.55], [-7.26, 6.0, 12.55], [-7.26, 3.0, 12.55], [-8.71, 4.5, 13.11], [-2.9, -1.77, 13.57], [-8.71, 1.77, 13.57], [-8.71, 4.5, 15.15], [-7.26, 1.51, 15.16], [-7.26, 7.49, 15.16], [-8.71, -0.0, 15.98], [-8.71, 2.74, 16.12], [-2.9, -2.75, 16.12], [-10.17, -0.0, 17.78], [-7.26, 6.03, 17.74], [-7.27, 2.96, 17.73], [-8.72, 4.48, 18.23], [-2.9, -1.48, 18.35], [-8.71, 1.49, 18.37], [-5.81, 0.01, 7.2], [-4.36, 6.02, 7.54], [-4.36, 3.0, 7.55], [-5.81, 4.51, 7.45], [-5.81, 7.41, 8.39], [-5.81, 1.61, 8.39], [-5.81, 4.5, 9.83], [-4.36, 1.49, 9.99], [-13.07, -1.49, 9.99], [-5.81, 0.0, 10.55], [-5.81, 2.79, 10.94], [-5.81, 6.21, 10.93], [-5.81, 0.0, 12.55], [-4.36, 6.0, 12.55], [-4.36, 3.0, 12.55], [-5.81, 4.5, 13.11], [-5.81, 7.23, 13.57], [-5.81, 1.77, 13.57], [-5.81, 4.5, 15.15], [-4.36, 1.51, 15.16], [-13.07, -1.51, 15.15], [-5.81, -0.0, 15.97], [-5.81, 2.75, 16.12], [-5.82, 6.25, 16.12], [-7.26, -0.0, 17.76], [-4.36, 6.03, 17.71], [-4.35, 2.96, 17.72], [-5.8, 4.51, 18.24], [-5.81, 7.52, 18.35], [-5.81, 1.48, 18.35], [-2.9, 0.01, 7.2], [-10.17, -2.97, 7.54], [-10.17, -6.0, 7.55], [-11.62, -4.48, 7.45], [-11.62, -1.59, 8.39], [-2.9, 1.61, 8.39], [-11.62, -4.5, 9.83], [-1.45, 1.49, 9.99], [-10.17, -1.49, 9.99], [-2.9, 0.0, 10.55], [-2.9, 2.79, 10.94], [-11.62, -2.78, 10.93], [-2.9, 0.0, 12.55], [-10.17, -3.0, 12.55], [-10.17, -6.0, 12.55], [-2.9, 4.5, 13.11], [-11.62, -1.77, 13.57], [-2.9, 1.77, 13.57], [-2.91, 4.5, 15.15], [-1.45, 1.51, 15.15], [-10.17, -1.51, 15.16], [-2.9, 0.0, 15.97], [-2.91, 2.75, 16.11], [-11.62, -2.74, 16.12], [-4.36, 0.0, 17.8], [-10.17, -2.96, 17.73], [-10.16, -6.03, 17.71], [-2.9, 4.5, 18.24], [-11.62, -1.49, 18.38], [-2.9, 1.51, 18.35], [-8.71, -8.98, 7.2], [-7.26, -2.97, 7.54], [-7.26, -6.0, 7.55], [-8.71, -4.48, 7.45], [-8.72, -1.59, 8.39], [-8.71, -7.39, 8.39], [-8.72, -4.5, 9.83], [-13.07, 1.49, 9.99], [-7.26, -1.49, 9.99], [-8.71, -8.99, 10.55], [-8.71, -6.21, 10.94], [-8.71, -2.78, 10.93], [0.0, 0.0, 12.55], [-7.26, -3.0, 12.55], [-7.26, -6.0, 12.55], [-8.71, -4.5, 13.11], [-8.71, -1.77, 13.57], [-8.71, -7.23, 13.57], [-8.71, -4.5, 15.15], [-7.26, -7.49, 15.16], [-7.26, -1.51, 15.16], [-5.81, 9.0, 15.97], [-8.71, -6.25, 16.12], [-8.72, -2.75, 16.13], [-1.45, 0.0, 17.76], [-7.26, -2.96, 17.73], [-7.26, -6.03, 17.73], [-8.72, -4.5, 18.26], [-8.72, -1.49, 18.38], [-8.71, -7.51, 18.38], [-6.86, 0.44, 36.01], [-9.01, -0.83, 35.56], [-11.3, -2.05, 34.84], [-6.71, -1.53, 34.32], [-6.29, 2.81, 33.91], [-4.9, 5.61, 33.83], [-11.08, -3.96, 33.09], [-8.64, -2.6, 32.7], [-7.27, 0.23, 32.4], [-6.76, 4.58, 32.0], [-4.21, 4.0, 31.25], [-11.54, -2.18, 31.2], [-9.2, -0.84, 30.79], [-6.55, 2.66, 30.26], [-6.9, -1.57, 29.54], [-9.05, -2.77, 29.09], [-12.66, -2.87, 27.87], [-6.11, 4.92, 27.41], [-8.39, 3.7, 26.7], [-3.8, 4.19, 26.18], [-10.17, -3.47, 25.76], [-8.79, -0.66, 25.7], [-6.24, -1.23, 24.95], [-5.73, 3.13, 24.56], [-4.36, 5.94, 24.27], [-10.65, -1.69, 23.87], [-8.12, -2.27, 23.11], [-6.72, 0.53, 23.05], [-6.28, 4.88, 22.65], [-10.44, -3.6, 22.07], [-3.98, 4.2, 21.41], [-6.24, 2.87, 21.06], [-8.79, 3.44, 36.01], [-10.95, 2.17, 35.56], [-13.23, 0.95, 34.84], [-8.64, 1.47, 34.32], [-8.23, 5.81, 33.91], [-1.03, -0.38, 33.83], [-13.01, -0.96, 33.09], [-10.57, 0.4, 32.7], [-9.21, 3.22, 32.4], [-2.89, -1.42, 32.0], [-6.15, 7.0, 31.25], [-13.48, 0.82, 31.2], [-11.14, 2.16, 30.79], [-8.48, 5.66, 30.26], [-8.84, 1.43, 29.54], [-10.99, 0.23, 29.09], [-8.79, -8.87, 27.87], [-2.23, -1.07, 27.41], [-4.52, -2.29, 26.7], [-5.74, 7.19, 26.18], [-12.11, -0.47, 25.77], [-10.73, 2.34, 25.7], [-8.18, 1.77, 24.95], [-7.67, 6.14, 24.55], [-0.49, -0.05, 24.27], [-12.59, 1.32, 23.88], [-10.06, 0.73, 23.11], [-8.66, 3.54, 23.05], [-2.4, -1.12, 22.62], [-12.37, -0.59, 22.1], [-5.87, 7.21, 21.47], [-8.09, 5.87, 20.99], [-4.92, -2.56, 36.01], [-7.08, -3.83, 35.56], [-9.36, -5.04, 34.84], [-4.77, -4.53, 34.32], [-4.35, -0.19, 33.91], [-2.97, 2.61, 33.83], [-9.14, -6.96, 33.09], [-6.7, -5.6, 32.7], [-5.34, -2.77, 32.4], [-4.82, 1.58, 32.0], [-2.28, 1.01, 31.25], [-9.6, -5.17, 31.2], [-7.27, -3.84, 30.79], [-4.61, -0.34, 30.26], [-4.96, -4.57, 29.54], [-7.11, -5.77, 29.09], [-10.72, -5.87, 27.87], [-4.17, 1.92, 27.41], [-6.45, 0.7, 26.7], [-1.86, 1.19, 26.18], [-8.24, -6.46, 25.77], [-6.85, -3.65, 25.7], [-4.31, -4.23, 24.95], [-3.79, 0.13, 24.54], [-2.44, 2.94, 24.26], [-8.72, -4.68, 23.86], [-6.19, -5.27, 23.11], [-4.77, -2.47, 23.04], [-4.36, 1.88, 22.62], [-8.5, -6.6, 22.08], [-2.02, 1.2, 21.43], [-4.28, -0.13, 21.0]], "largest_force_eV_per_A": 0.079}, "notes_on_the_results": {"warnings": ["The joined cell has rearranged, moving an atom of Ta in TaN by 1.5 Å, and another search could end elsewhere.", "Alone, the slab of TaN has rearranged, moving an atom of Ta by 1.5 Å, much as in the joined cell. Its bare levels are that slab's, and the work is measured against it.", "The comparison with measurements had each search's own bare slabs and joined cell, so it doesn't test a work that is found this way."]}, "run_times": ["structure search with the learned potential PET-MAD and D3 (246 atoms): 266 s on 16 vCPUs (Intel Xeon).", "r²SCAN+rVV10 relaxation of a slab in our DFT code, 3 runs (96 to 246 atoms): 279 to 1,997 s each on 16 vCPUs (Intel Xeon).", "r²SCAN+rVV10 single point of a slab in our DFT code (246 atoms): 526 s on 60 vCPUs (Intel Xeon).", "r²SCAN+rVV10 single point of a slab in our DFT code, 2 runs (96 to 150 atoms): 207 to 224 s each on 16 vCPUs (Intel Xeon).", "r²SCAN+rVV10 single point of the table's slab in our DFT code (150 atoms): 149 s on 16 vCPUs (Intel Xeon).", "r²SCAN+rVV10 single point of a slab in our DFT code, 2 runs (246 atoms): 1,799 to 1,822 s each on 60 vCPUs (Intel Xeon).", "r²SCAN+rVV10 single point of a slab in our DFT code (150 atoms): 140 s on 32 vCPUs (Intel Xeon).", "r²SCAN+rVV10 single point of a slab in our DFT code (96 atoms): 431 s on 16 vCPUs (Intel Xeon).", "search of a film's placings with the learned potential PET-MAD and D3 (246 atoms): 119 s on 16 vCPUs (Intel Xeon).", "r²SCAN+rVV10 relaxation of a slab in our DFT code (246 atoms): 780 s on 32 vCPUs (AMD EPYC)."]}